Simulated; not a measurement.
{"formula": "CaTi2WO8", "space_group": "C2/m", "property": "band gap", "method": {"name": "HSE06, without phonons or spin–orbit coupling, but for the values that name the coupling", "program": "dft", "known_error": "In our tests on 25 oxides of early transition metals to which it gave 2 to 4 eV, HSE06 missed the measured gap, mostly an edge of absorption, by 0.4 eV on average, and was usually too wide."}, "notes": ["HSE06's band edges were sought on its k-mesh, at points where the ground state's bands lie at or near their edges, and where its own levels pointed to a narrower gap. So a place that symmetry doesn't fix is usually taken from those bands, and is only rough.", "The change that spin–orbit coupling makes to the gap is from HSE06 made self-consistent with it.", "Coordinates of k are in the reciprocal axes of the conventional cell."], "structure": {"cell": {"a": 7.043, "b": 6.386, "c": 6.456, "beta": 95.4}, "sites": [["Ca", "2a", 0, 0, 0], ["Ti", "4i", 0.4573, 0, 0.7697], ["W", "2c", 0, 0, 0.5], ["O", "4i", 0.2721, 0, 0.5326], ["O", "4i", 0.3259, 0, 0.9931], ["O", "8j", 0, 0.2099, 0.2873]], "relaxed_in": "r²SCAN", "starting_structure": "a calculated one from the Alexandria database"}, "values": {"band_gap_eV": 3.42, "gap_type": "indirect", "valence_top_at": "Γ", "conduction_bottom_at": "zone-boundary point k = (0, 0, 0.5)", "least_direct_gap_eV": 3.64, "least_direct_gap_at": "near k = (0, 0, 0.33)", "band_gap_with_spin_orbit_eV": 3.41, "least_direct_gap_with_spin_orbit_eV": 3.63}, "ground_state": {"method": "r²SCAN", "program": "dft", "energy_above_hull_meV_per_atom": 121, "band_gap_eV": 2.38, "band_gap_with_spin_orbit_eV": 2.36, "magnetic_order": "none"}, "run_times": {"this_property": ["HSE06 single point with band energies, 2 runs (12 atoms): 10 s (30 k-points, bands at 1 k-point) and 15 s (75 k-points, bands at 7 k-points) on 16 vCPUs (AMD EPYC).", "HSE06+SOC single point with band energies (12 atoms, 30 k-points, bands at 1 k-point): 33 s on 16 vCPUs (AMD EPYC).", "Together these used 15 vCPU-minutes."]}}